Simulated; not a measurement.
{"formula": "Zn2FeSbO6", "space_group": "P2_1/m", "property": "relaxed structure and formation energy", "method": {"name": "r²SCAN+U (U = 2.5 eV on Fe)", "program": "dft", "known_error": "On oxides and halides with a U in our tests, it missed measured formation enthalpies by 0.03 eV per atom and volumes by 1% on average. Its competing phases and elements may have used any of our builds. Put on one zero, their energies agreed within 0.13 meV per atom in nine of ten, but about one magnetic run in fifty ended in another state."}, "notes": ["A learned potential took the relaxation's first steps, and DFT finished it. No distortion of lower symmetry was looked for, except any that an order of spins or orbitals brings, so the crystal may be unstable against one.", "The values with spin–orbit coupling rest on a further run, with no atom moved and the spins started along c. All the others leave it out.", "The hull is built from a list of measured and predicted phases of these elements, in the same method. Most of those were relaxed by a learned potential and then loosely by DFT, which in a few left the potential's cell as it was.", "The energies of the metals with a U, and of O₂, F₂ and Cl₂, each have a shift that is fitted to measured formation enthalpies.", "A label such as Zn1 counts that element's sites, in the structure's order.", "The formation energy is relative to hcp Zn, Fe's fitted energy, rhombohedral Sb and O₂'s fitted energy.", "The relaxed crystal is itself among the listed phases, one from the Materials Project.", "Its gap is called direct or indirect in the zone of the magnetic cell, which is twice as large as the crystal's primitive cell and folds its bands.", "In our tests on oxides, the gap in r²SCAN with a U missed measured ones by 0.5 eV on average, and was about as often too wide as too narrow.", "r²SCAN+U can choose the wrong magnetic order, or give one to a crystal that really has none."], "structure": {"cell": {"a": 5.196, "b": 7.622, "c": 5.257, "beta": 90.25}, "sites": [["Zn", "2e", 0.0113, 0.25, 0.5526], ["Zn", "2e", 0.5214, 0.25, 0.0185], ["Fe", "2a", 0, 0, 0], ["Sb", "2d", 0.5, 0, 0.5], ["O", "2e", 0.6305, 0.25, 0.4215], ["O", "2e", 0.8881, 0.25, 0.9222], ["O", "4f", 0.1794, 0.0668, 0.3268], ["O", "4f", 0.3333, 0.0668, 0.818]], "relaxed_in": "r²SCAN+U (U = 2.5 eV on Fe)", "before_relaxation": {"source": "a calculated one from the Alexandria database", "space_group": "P2_1/m", "cell": {"a": 5.273, "b": 7.733, "c": 5.317, "beta": 90.28}, "sites": [["Zn", "2e", 0.0114, 0.25, 0.5517], ["Zn", "2e", 0.5228, 0.25, 0.0166], ["Fe", "2a", 0, 0, 0], ["Sb", "2d", 0.5, 0, 0.5], ["O", "2e", 0.63, 0.25, 0.4202], ["O", "2e", 0.8887, 0.25, 0.9214], ["O", "4f", 0.1795, 0.0666, 0.3254], ["O", "4f", 0.332, 0.0665, 0.8182]]}}, "values": {"formation_energy_eV_per_atom": -1.637, "energy_above_hull_meV_per_atom": 73, "band_gap_eV": 2.41, "gap_is_direct": false, "least_direct_gap_eV": 2.47, "density_g_per_cm3": 6.45, "volume_Å3_per_atom": 10.41, "magnetic_order": "antiferromagnetic", "kind_of_order_is_decided_in_this_method": true, "net_moment_μB_per_formula_unit": 0.0, "formation_energy_with_spin_orbit_eV_per_atom": -1.632, "band_gap_with_spin_orbit_eV": 2.41, "dimensions_of_bonding": 3, "is_polar": false, "nearest_neighbours_Å": {"Sb–O": 1.95, "Zn–O": 1.97, "Fe–O": 2.02}, "neighbours": {"Zn1": "8 O (4 at 2.03 to 2.09 and 4 at 2.58 to 2.69 Å)", "Zn2": "6 O (4 at 1.97 to 2.19 and 2 at 2.67 Å) [2 more O at 2.79 Å]", "Fe": "6 O (2 at 2.02, 2 at 2.03 and 2 at 2.05 Å) [FeO₆ octahedron, angles 85 to 95°]", "Sb": "6 O (2 at 1.95, 2 at 1.96 and 2 at 2.06 Å) [SbO₆ octahedron, angles 86 to 94°]", "O1": "2 Sb at 2.06 Å and 2 Zn at 2.09 and 2.19 Å", "O2": "2 Zn at 1.97 and 2.05 Å and 2 Fe at 2.03 Å", "O3": "1 Sb at 1.96 Å, 1 Fe at 2.02 Å and 2 Zn at 2.03 and 2.69 Å", "O4": "1 Sb at 1.95 Å, 3 Zn (1 at 2.00, 1 at 2.58 and 1 at 2.67 Å) and 1 Fe at 2.05 Å"}, "shortest_distances_of_other_pairs_Å": {"Zn–Fe": 3.03, "Zn–Sb": 3.17, "Zn–Zn": 3.54, "Fe–Sb": 3.69, "Fe–Fe": 3.81, "Sb–Sb": 3.81}, "lowest_mixture_of_other_formulas": [{"formula": "Zn7Sb2O12", "space_group": "Cmme", "share_of_atoms": 0.525, "formation_energy_eV_per_atom": -1.715}, {"formula": "Fe2O3", "space_group": "R-3c", "share_of_atoms": 0.25, "formation_energy_eV_per_atom": -1.703, "structure_is_from": "the Materials Project"}, {"formula": "ZnSb2O6", "space_group": "P4_2/mnm", "share_of_atoms": 0.225, "formation_energy_eV_per_atom": -1.703, "structure_is_from": "the Materials Project"}], "energy_above_that_mixture_meV_per_atom": 73}, "notes_on_the_results": {"notes": ["Through its 8 O, Zn1 shares faces with 2 Fe, edges with 3 Zn and 4 Sb, and corners with 4 Zn and 2 Fe. Through its 6 O, Zn2 shares edges with 3 Zn, 2 Fe and 2 Sb, and corners with 4 Zn (Zn–O–Zn 123 to 148°), 2 Fe and 2 Sb. Through its 6 O, Fe shares faces with 2 Zn, edges with 2 Zn, and corners with 4 Zn, 2 Fe (Fe–O–Fe 139°) and 4 Sb. Through its 6 O, Sb shares edges with 6 Zn, and corners with 2 Zn, 4 Fe and 2 Sb (Sb–O–Sb 135°).", "Another structure of this formula, one from Alexandria in space group R3, lies 51 meV per atom below the crystal. That structure has a formation energy of −1.688 eV per atom and 10.6 Å³ per atom, and is listed with 10 atoms in its primitive cell. On its own mesh of k-points, that structure's gap is 2.5 eV in r²SCAN+U (a full calculation may find another magnetic order, and a gap that differs by about 1 eV).", "Occupations of the d shells' natural orbitals, out of 1 for each spin, with U = 2.5 eV on Fe: Fe, majority 1.00 × 3, 0.99 × 2 and minority 0.28, 0.23, 0.10, 0.09, 0.07."]}, "run_times": {"relaxation_and_ground_state": ["The learned potential PET-OMat, first guess at the structure, which DFT may not use (20 atoms): 13 s on 4 vCPUs (AMD EPYC).", "r²SCAN+U single point, 8 runs (20 atoms): from 11 s (54 k-points, light settings) to 37 s (60 k-points, spin-polarised) on 4 vCPUs (AMD EPYC), summing to 2.6 min.", "r²SCAN+U single point, 17 runs (spin-polarised): from 7 s (40 atoms, 3×3×3 k-mesh, light settings) to 35 s (40 atoms, 96 k-points) on 16 vCPUs, summing to 3.8 min.", "r²SCAN+U relaxation, 2 runs (spin-polarised): 15 s (20 atoms, 54 k-points, 6 steps) and 18 s (40 atoms, 3×3×3 k-mesh, 5 steps) on 16 vCPUs (AMD EPYC).", "r²SCAN+U single point with band energies, 4 runs (40 atoms, spin-polarised): from 16 s (3×3×3 k-mesh, bands at 12 k-points) to 58 s (96 k-points, bands at 46 k-points) on 16 vCPUs (AMD EPYC), summing to 2.4 min.", "r²SCAN+U+SOC single point with band energies (40 atoms, 3×3×3 k-mesh, bands at 12 k-points): 56 s on 16 vCPUs (AMD EPYC).", "Together these used 2.2 vCPU-hours."]}}